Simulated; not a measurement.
{"formula": "C30H24Cl2N8O2", "space_group": "P-1", "property": "effective masses", "method": {"name": "r²SCAN+rVV10 without spin–orbit coupling or phonons, as the bare bands' conductivity masses, averaged over each edge's carriers at 300 K", "program": "The DFT code and BoltzTraP2 26.3.1"}, "notes": ["A carrier's mass is the harmonic mean over directions.", "The distance to the next band is the least at one k-point, among the states within 0.1 eV of the edge.", "Values are capped at 50 mₑ. A heavier mass is only rough, and the interpolation's noise can make it far too light.", "Coordinates of k are in the reciprocal axes of the conventional cell.", "The remaining notes are on the crystal's structure and ground state.", "In a crystal of molecules, the gap in r²SCAN+rVV10 was typically 35 to 45% narrower than by G₀W₀ in our tests."], "values": {"electron_mass_mₑ": 6.9, "electron_masses_by_direction_mₑ": {"at 13° from a": 3.1, "at 14° from the normal to the ac plane": 9.5, "normal to the ab plane": "over 50"}, "electron_density_of_states_mass_mₑ": 6.7, "effective_density_of_conduction_states_at_300_K_per_cm3": 4.4e+20, "conduction_bottom_at": "zone-boundary point k = (0.5, 0, −0.5)", "distance_to_the_next_conduction_band_eV": 0.0, "hole_mass_mₑ": 5.4, "hole_masses_by_direction_mₑ": {"at 8° from c": 2.4, "at 13° from b": 8.8, "at 6° from the normal to the bc plane": 38}, "hole_density_of_states_mass_mₑ": 7.7, "effective_density_of_valence_states_at_300_K_per_cm3": 5.4e+20, "valence_top_at": "zone-boundary point k = (0.5, 0.5, 0.5)", "distance_to_the_next_valence_band_eV": 0.0}, "structure": {"cell": {"a": 5.81, "b": 7.243, "c": 16.604, "alpha": 86.05, "beta": 89.55, "gamma": 73.82}, "sites": [["C", "2i", 0.033, 0.0918, 0.155], ["C", "2i", 0.0375, 0.5956, 0.7805], ["C", "2i", 0.081, 0.0772, 0.6717], ["C", "2i", 0.093, 0.7913, 0.0946], ["C", "2i", 0.0815, 0.8395, 0.5999], ["C", "2i", 0.1183, 0.2189, 0.2049], ["C", "2i", 0.1433, 0.0362, 0.4067], ["C", "2i", 0.1412, 0.1544, 0.9352], ["C", "2i", 0.1829, 0.9096, 0.1396], ["C", "2i", 0.2011, 0.8503, 0.8755], ["C", "2i", 0.2866, 0.9734, 0.9198], ["C", "2i", 0.3176, 0.466, 0.4548], ["C", "2i", 0.3453, 0.7206, 0.3475], ["C", "2i", 0.3872, 0.3633, 0.5286], ["C", "2i", 0.4296, 0.6037, 0.4256], ["H", "2i", 0.1298, 0.1713, 0.712], ["H", "2i", 0.1529, 0.7043, 0.573], ["H", "2i", 0.2054, 0.2531, 0.969], ["H", "2i", 0.1767, 0.4389, 0.419], ["H", "2i", 0.303, 0.0409, 0.438], ["H", "2i", 0.288, 0.6342, 0.3047], ["H", "2i", 0.3176, 0.7102, 0.8632], ["H", "2i", 0.2978, 0.2573, 0.5514], ["H", "2i", 0.3653, 0.8624, 0.1627], ["H", "2i", 0.4701, 0.9277, 0.942], ["H", "2i", 0.4871, 0.7741, 0.3198], ["H", "2i", 0.4536, 0.7898, 0.6888], ["O", "2i", 0.3859, 0.2897, 0.2826], ["N", "2i", 0.1406, 0.8862, 0.3608], ["N", "2i", 0.1641, 0.4474, 0.7666], ["N", "2i", 0.2203, 0.9116, 0.6488], ["N", "2i", 0.329, 0.1599, 0.2388], ["Cl", "2i", 0.2808, 0.5679, 0.0735]], "relaxed_in": "r²SCAN+rVV10", "starting_structure": "a measured one from the Crystallography Open Database"}, "ground_state": {"method": "r²SCAN+rVV10", "program": "dft", "energy_above_hull_meV_per_atom": 328, "magnetic_order": "none"}, "notes_on_the_results": {"notes": ["Electrons, whose edge lies at the zone-boundary point k = (0.5, 0, −0.5): 3.09 mₑ at 13° from a, 9.51 at 14° from the normal to the ac plane and 190 normal to the ab plane, with a harmonic mean of 6.92. Their density-of-states mass, with all bands and valleys, is 6.71 mₑ. At the edge's own wavevector, the next band lies 0.02 eV higher. Among the states within 0.1 eV of the edge, that vertical distance falls to zero."], "on_the_method": {"known_error": "We have no test on crystals of molecules or on bands as narrow as its electrons' and holes', whose masses depend strongly on the functional, and whose real carriers often hop as small polarons."}}, "run_times": {"this_property": ["r²SCAN+rVV10 single point with band energies, 7 runs (66 atoms, 16 k-points): from 8 s (bands at 14 k-points) to 2.2 min (bands at 320 k-points) on 16 vCPUs, summing to 4.9 min.", "BoltzTraP2, band interpolation and Boltzmann transport (66 atoms, 5 bands, 587 irreducible k-points): 23 s on 4 vCPUs (Intel Xeon).", "Together these used 80 vCPU-minutes."]}}